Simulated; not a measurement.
{"formula": "Sn3Sb4", "space_group": "P-43m", "property": "refractive index and optical absorption", "method": {"name": "r²SCAN with spin–orbit coupling, by independent particles, with the shift that would give HSE06's gap without the coupling, and without excitons, local fields or phonons", "program": "dft"}, "notes": ["Optical spectrum by independent particles, in the DFT code with r²SCAN and spin–orbit coupling, on the structure that r²SCAN+rVV10 relaxed, without excitons, local fields or phonons. Each transition is smeared by 0.1 eV, which limits how well an onset is placed.", "The remaining notes are on the crystal's structure and ground state.", "The ground state's two gaps alone don't show whether spin–orbit coupling has inverted the bands."], "caution": "Some of these results are doubtful; see the notes after them.", "values": {"refractive_index_at_589_nm": null, "onset_of_direct_absorption_at_1_per_μm_eV": null}, "structure": {"cell": {"a": 6.211}, "sites": [["Sn", "3c", 0, 0.5, 0.5], ["Sb", "4e", 0.2126, 0.2126, 0.2126]], "relaxed_in": "r²SCAN+rVV10", "starting_structure": "a calculated one from the Alexandria database"}, "ground_state": {"method": "r²SCAN+rVV10", "program": "dft", "energy_above_hull_meV_per_atom": 49, "magnetic_order": "none"}, "notes_on_the_results": {"notes": ["Since the unshifted direct gap with the coupling is so narrow, none of the figures in these notes is given as a value.", "Every transition is moved up by 0.18 eV, which without the coupling would make the least direct gap 0.42 eV, as in HSE06. The coupling narrows r²SCAN's least direct gap by 0.14 eV, to 0.10 eV, which the shift makes 0.28 eV. It narrows r²SCAN's band gap by 0.07 eV, and the same change turns the 0.33 eV in HSE06 into 0.27 eV.", "Averaged over polarisations, absorption reaches 1 per μm (10⁴ cm⁻¹) at 0.44 eV, which is 0.18 eV above the band gap of 0.27 eV, and 10 per μm at 1.23 eV. At 589 nm (2.10 eV) it is 53 per μm.", "Up to 7 eV, the mean ε₂, smoothed by 0.1 eV, has a peak of 23 at 2.2 eV.", "With the ions held, the mean permittivity is 21.44 in the static limit, for a long-wave index of 4.63. At 589 nm the refractive index is 4.67. That photon's energy lies above the direct gap, so the index there is the real part of a complex one, and can change fast with the wavelength. The index doesn't rise from 656 nm to 486, where it is 4.98 and 3.94, so it has no Abbe number.", "Sunlight (AM1.5G) offers 69.0 mA/cm² above the band gap of 0.27 eV, of which a film 500 nm thick on a mirror, with no reflection at its front, absorbs 64.3. With only the radiative loss of a perfect absorber with that gap, the film's efficiency would be 3.3%.", "Without the coupling, by the same functional and shift, absorption would reach 1 per μm at 0.66 eV, which is 0.33 eV above its band gap of 0.33 eV; at 589 nm the absorption would be 52 per μm and the index 4.81; the film's efficiency would be 5.7%.", "The shift exceeds the unshifted direct gap with the coupling, so the strength of the absorption near the edge is uncertain. With the coupling the unshifted direct gap is under 0.15 eV. In this sum one k-point at so narrow a gap stands for its whole cell of the mesh, or is missed, so the absorption near the edge and the permittivity can be out several times over.", "The remaining notes are on the crystal's structure and ground state.", "In r²SCAN+rVV10, a gap as narrow as this crystal's is often half the real one, or less."], "on_the_method": {"known_error": "Our tests don't cover a spectrum that fails its checks."}}, "run_times": {"this_property": ["r²SCAN single point, 2 runs (7 atoms): 5 s (256 k-points) and 6 s (54 k-points) on 4 vCPUs (AMD EPYC).", "r²SCAN single point with band energies, 2 runs (7 atoms, 5×5×5 k-mesh): 8 s (bands at 11 k-points) and 10 s (bands at 37 k-points) on 4 vCPUs.", "HSE06 single point with band energies, 2 runs (7 atoms, 54 k-points, bands at 2 k-points): 18 to 21 s each on 16 vCPUs (AMD EPYC).", "r²SCAN+SOC single point with band energies (7 atoms, 54 k-points, with a search for the band edges over many further k-points): 15 s on 16 vCPUs (AMD EPYC).", "r²SCAN+SOC ground state and band symmetries (7 atoms, 4×4×4 k-mesh): 24 s on 16 vCPUs (AMD EPYC).", "r²SCAN+SOC single point with independent-particle optics (7 atoms, 108 k-points, 13,500-point k-mesh for the optics, 186 bands): 4.9 min on 16 vCPUs (AMD EPYC).", "r²SCAN single point with independent-particle optics (7 atoms, 108 k-points, 13,500-point k-mesh for the optics, 93 bands): 51 s on 16 vCPUs (AMD EPYC).", "r²SCAN single point with independent-particle optics (7 atoms, 128 k-points, 93 bands, k·p interpolation between the k-points): 32 s on 4 vCPUs (AMD EPYC).", "Together these used 2.0 vCPU-hours."]}}